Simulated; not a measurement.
{"formula": "K8At5Br3", "space_group": "R-3m", "property": "point defect", "of": {"defect": "Se on Br's site"}, "method": {"name": "r²SCAN+rVV10 supercell at one k-point, searched from several starting structures in PBEsol, corrected for its size, and set against HSE06's band edges", "program": "VASP 6.6.1, with our DFT code for the band edges and the permittivity, and pydefect 0.10.1 for the correction", "known_error": "Twenty-four acceptors' levels were 0.26 eV from measured ones on average, and mostly too deep; formation energies were 0.5 eV off for Schottky and Frenkel pairs, nearly all in halides, and a like calculation of neutral oxygen vacancies was 0.8 eV off."}, "notes": ["Charges from +1 to −1 were calculated, in a supercell of 48 atoms whose images lie 9.8 Å apart. There, at one mean-value k-point, away from Γ, VASP relaxed twelve defect structures with PBEsol, and then, with r²SCAN+rVV10, the best at each charge that the defect held. A relaxation stops, often at its first step in the second functional, once it is predicted to gain under 4 meV more in the first or 8 meV in the second, and that gain is counted. One that runs out of steps may have up to 50 meV left. The size correction (after Kumagai and Oba) uses a static permittivity of 5.1.", "Each charge's spin was chosen at a k-point that splits degenerate levels, and in PBEsol unless another came close there, so a higher one may be the true one. Only the nearest neighbours are listed, so longer bonds may be left out. HSE06 often makes so wide a gap too narrow, by a few tenths of an eV or, in the widest, by over 2 eV, so levels may lie further from one edge or both than is given, and one just inside the true gap may be missed. The edges' error also passes into the formation energies of charged states, and of those with a shallow or localised carrier.", "The remaining notes are on the crystal's structure and ground state.", "Nearly all the compounds of At from which the hull is built are copies of like elements' compounds, so a missing competing phase is likelier than usual.", "Spin–orbit coupling, left out unless a result names it, is strong in At. In our r²SCAN tests it raised four astatides' formation energies by 0.2 eV per At atom, lowered KAtF₄'s by as much, and narrowed the astatides' gaps by up to 0.9 eV.", "The gap in r²SCAN+rVV10 is typically 20 to 30% too narrow, by our tests.", "With spin–orbit coupling a gap in r²SCAN+rVV10 is usually too narrow, so it needn't be nearer the real one than the gap without."], "caution": "Some of these results are doubtful; see the notes after them.", "structure": {"cell": {"a": 9.811, "c": 24.129}, "sites": [["K", "6c", 0, 0, 0.2579], ["K", "18h", 0.1609, 0.8391, 0.5891], ["At", "3a", 0, 0, 0], ["At", "3b", 0, 0, 0.5], ["At", "9d", 0.5, 0, 0.5], ["Br", "9e", 0.5, 0, 0]], "relaxed_in": "r²SCAN+rVV10", "starting_structure": "a guess, made by putting other elements into another crystal's structure, with its cell estimated from like compounds, by learned potentials and a fit to DFT's volumes"}, "values": {"host_band_gap_eV": 4.01, "stable_charges": [0, -1], "further_charges_may_be_stable": true, "transition_levels": [{"charges": "0/-1", "above_valence_band_eV": 1.7, "below_conduction_band_eV": 2.31}], "formation_energy_with_fermi_level_at_valence_band_top_eV": {"0": 1.0, "-1": 2.7}, "formation_energy_with_fermi_level_in_mid_gap_eV": 0.69, "growth_for_these_energies": {"favours_the_defect": "most", "chemical_potentials_from_elements_at_0_K_eV": {"Se": -0.34, "Br": -2.08}, "in_equilibrium_with": ["the phases into which the crystal would decompose, in its place", "solid KBr from the Materials Project", "solid K₂Se₂ from the Materials Project"]}, "unpaired_electrons": {"0": 1, "-1": 0}, "capture_of_a_carrier": {"charge_before": 0, "captures": "electron", "zero_phonon_line_eV": 2.31, "relaxation_energy_eV": 0.46, "mean_phonon_energy_meV": 16, "huang_rhys_factor": 29.8, "classical_barrier_to_nonradiative_capture_eV": 1.86, "emission_peak_if_radiative_eV": 1.85, "emission_width_at_300_K_eV": 0.37}}, "ground_state": {"method": "r²SCAN+rVV10", "program": "our DFT code", "energy_above_hull_meV_per_atom": 15, "magnetic_order": "none"}, "notes_on_the_results": {"notes": ["Aligned by the mean electrostatic potential, HSE06's valence-band top lies 0.32 eV below r²SCAN+rVV10's, and its conduction-band bottom 0.11 eV above r²SCAN+rVV10's, whose gap is 3.59 eV with the supercell's settings. These values leave out spin–orbit coupling, which narrows the ground state's gap by 0.81 eV. Unless it is said below, a deep level stays put while those edges move, so its depth changes by that edge's shift.", "At a charge of −1, it has 6 K at 3.22 Å, where Br had 6 K at 3.36 Å. At a charge of 0, with one unpaired electron and 86% of the atoms' spin on one Se, it has 6 K at 3.36 to 3.39 Å, where Br had 6 K at 3.36 Å. At a charge of +1, with two unpaired electrons and 47% of the atoms' spin on one Se, it has 6 K at 3.44 Å, where Br had 6 K at 3.36 Å.", "These energies put the crystal 15 meV per atom above its competing phases of other formulas, which is within the functional's error, so it is taken as level with them, which narrows the chemical potentials' range or fixes them.", "At a charge of 0 the defect can capture an electron from the conduction-band bottom, which frees 2.31 eV. The atoms then move, by 4.8 amu^½ Å in mass-weighted distance, and give 0.46 eV to phonons, so the emission peaks at 1.85 eV. Of that relaxation, 0.08 eV is the correction for the cell's size, mostly for the ions' polarisation beyond it. The motion and its forces are only those within the cell. By the forces that set off that motion, the phonons' mean energy is 16 meV, and so the Huang–Rhys factor is 30. That makes the band 0.20 eV wide at half its height in the cold, and 0.37 eV at 300 K. The two states' parabolas cross 1.9 eV up, which is the classical barrier to capture without light. Any error in HSE06's gap passes into these energies. Stiff modes rule the phonons' mean energy, so the Huang–Rhys factor is a lower bound. In our tests in GaN, this method's emission peaks were 0.15 to 0.9 eV too low.", "At a charge of +1, but for the move of the valence-band top to HSE06's, holes are bound hardly more deeply than in the perfect crystal, if at all, and may lie on the host. So that charge isn't counted. Whether a charge more positive than 0 is stable isn't known, since that turns on an energy that this method can't give.", "These numbers aren't settled, and are only for information. With the Fermi level at the valence-band top, the formation energy came out at 0.71 eV at a charge of +1. Counted from the valence-band top, the runs put the level (+1/0) at 0.29 eV.", "Br₂ is taken as no richer than at 1000 K and 1 bar, and all else is at 0 K. With the Fermi level less than 1.32 eV below the conduction-band bottom its energy is below zero, so it would form until it had pushed the Fermi level back."]}, "run_times": {"this_property": ["Our DFT code, r²SCAN single point, 2 runs (16 atoms): 23 s (16 k-points) and 52 s (4×4×4 k-mesh) on 4 vCPUs (Intel Xeon).", "Our DFT code, r²SCAN single point with band energies (16 atoms, 16 k-points, bands at 26 k-points): 18 s on 16 vCPUs (Intel Xeon).", "Our DFT code, r²SCAN single point with band energies, 2 runs (16 atoms): 22 s (16 k-points, bands at 3 k-points) and 43 s (3×3×3 k-mesh, bands at 4 k-points) on 4 vCPUs (Intel Xeon).", "Our DFT code, HSE06 single point (16 atoms, 2×2×2 k-mesh): 39 s on 16 vCPUs (AMD EPYC).", "Our DFT code, r²SCAN DFPT Γ-point phonons, permittivity and Born charges with their ground state (16 atoms, 16 k-points, 144-point k-mesh for the field's response in a reduced basis): 12 min on 16 vCPUs (Intel Xeon).", "pydefect, finite-size charge corrections, 14 runs: 2 to 3 s each on 4 vCPUs, summing to 33 s.", "Its runs, timed or not, include those on the perfect crystal, and any on an element, but not those behind its hull of competing phases."]}}